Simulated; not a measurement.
{"fragment": "(CH3)3CNH2", "formula": "C4H11N", "face": "Mo₃Si(110)", "about": "Part of a network of reactions for the thermal atomic layer deposition of Mo3Si on itself. The slab was cut from the crystal at rev-vdW-DF2's lattice (a = 4.891 Å), and is 6.7 Å thick, with its lowest 44% of atoms held and Si outermost. In rev-vdW-DF2 it had the lowest surface energy of 15 endings of 5 low-index faces that aren't polar, each in its smallest cell, at chemical potentials midway between those of the film's equilibria with its two neighbouring solids. In rev-vdW-DF2's tests of this slab with Cl, CO and an adatom, a finer k-mesh than the energies' moved an energy of adsorption by up to 0.008 eV (0.5%), a wider cell (where the site was the same) by 0.005 eV (0.3%), and more held layers by 0.05 eV (3.1%), where the percentages are of those energies' mean size.", "method": "Plane-wave PAW DFT. rev-vdW-DF2 made the structures and vibrations, from starts that learned potentials proposed, and r²SCAN+rVV10, optB88-vdW and RPBE are single points on those structures. optB88-vdW is close kin to rev-vdW-DF2, so their agreement shows little, and RPBE has no dispersion, so it binds large fragments too weakly. A star marks what is adsorbed. Each fragment is alone in its cell on a clean face, where a film that grows is crowded and rough. Energies are electronic, with no zero-point energy unless they say so. The slab is Mo48Si24, with its lowest 32 atoms held, in a cell of 1.35 nm² by 25 Å, with a dipole correction. Its k-mesh is 2×2 shifted for structures and 3×3 shifted for energies, which are extrapolated from a Gaussian smearing of 0.2 eV. Each energy had a search for lower electronic states. rev-vdW-DF2's also tested for a magnet, and the other methods have spin only where it found one. Free molecules and solids were relaxed in rev-vdW-DF2 too, in cells and meshes of their own, and each method has one cutoff for them and the slab. Atoms count as bonded within 1.22 times the sum of their covalent radii plus 0.1 Å, and hollows of different stacking aren't told apart. Wavenumbers are with the slab held still, so by the reduced mass the stretch of a bond to one of its atoms is too low, by up to about half where that atom is much the lighter.", "search": "The learned potential PET-MAD relaxed 112 starts, which were made by docking it at random sites. It then tried 96 changes to the lowest. Another learned potential relaxed 144 more starts. DFT relaxed 4 of the proposed structures.", "known_errors": ["Against 9 binding energies of H, O and small molecules on Ru, Rh and Ir, derived from measurements, the mean absolute error was 0.33 eV (29% of the mean size) in rev-vdW-DF2, 0.49 (43%) in r²SCAN+rVV10, 0.33 (29%) in optB88-vdW and 0.29 (25%) in RPBE. In rev-vdW-DF2, all of them were too strong. RPBE's error is mostly that of NH₃ and two alkanes, which it binds too weakly or not at all. In rev-vdW-DF2, 7 differences between them of over 0.2 eV (0.61 on average) were 25% off, and 100% had the right sign. So rev-vdW-DF2 missed our pass mark (0.2 eV and 25%, with differences under 50% off and 85% right in sign). Trends between faces are barely tested. No measured case had a halogen, a precursor or a large ligand, or was on Mo or a compound.", "A random 75 early fragments were searched again, about three times as hard and from another seed. In rev-vdW-DF2 that found a state over 0.1 eV lower (3% of a mean formation energy) in 6 of them, by at most 0.8 eV. The larger ones among them had had about 50 to 65 starts on PET-MAD, where later ones have 112."], "adsorption_energy_eV": {"reaction": "(CH3)3CNH2(g) → (CH3)3CNH2*", "rev-vdW-DF2": -1.25, "r²SCAN+rVV10": -1.32, "optB88-vdW": -1.32, "RPBE": -0.3, "range": "1.02 eV, 97% of their mean size (0.07 eV without RPBE)", "signs": "agree"}, "formation_energy_eV": {"reaction": "4 CH4(g) + NH3(g) → (CH3)3CNH2* + 4 H2(g)", "rev-vdW-DF2": 1.35, "r²SCAN+rVV10": 1.61, "optB88-vdW": 1.28, "RPBE": 3.03, "range": "1.75 eV, 96% of their mean size (0.33 eV without RPBE)", "signs": "agree"}, "desorption": {"about": "Whole, by detailed balance with an ideal gas, assuming that every collision sticks with no barrier, on 15 sites a nm². It may react sooner. The adsorbate's atoms vibrate harmonically on a rigid slab, with imaginary modes and those under 50 cm⁻¹ raised to that, which understates the entropy of what is loosely bound.", "°C": [200, 300, 400], "rev-vdW-DF2_zero_point_change_on_adsorbing_eV": 0.07, "free_energy_of_adsorption_at_10_Pa_eV": {"rev-vdW-DF2": [0.13, 0.4, 0.67], "r²SCAN+rVV10": [0.06, 0.33, 0.6], "optB88-vdW": [0.06, 0.33, 0.6]}, "log10_rate_constant_per_s": {"rev-vdW-DF2": [5.3, 7.4, 8.9], "r²SCAN+rVV10": [4.6, 6.8, 8.4], "optB88-vdW": [4.7, 6.9, 8.4], "range": [0.7, 0.6, 0.5]}, "unbound_at_this_structure_or_too_weakly_bound_for_a_rate_in": ["RPBE"]}, "in_rev-vdW-DF2": {"bonded": "N to 1 Mo", "bonds_to_the_slab_Å": {"N14–Mo(s)": [2.36]}, "own_bonds_Å": {"C1–C5": 1.54, "C5–C6": 1.53, "C5–C10": 1.53, "C5–N14": 1.51}, "bader_charge_e": 0.05, "bader_charges_e": {"C1": 0.02, "C5": 0.31, "C6": 0.01, "C10": 0.01, "N14": -1.0}, "work_function_eV": {"clean": 4.7, "with_it": 3.93}, "d_band_centre_of_the_bonded_atoms_when_clean_eV": -0.28, "largest_move_of_a_slab_atom_Å": 0.21, "wavenumbers_cm-1": "56 63 69 135 147 193 241 292 296 332 359 405 434 516 598 727 858 908 917 935 989 1002 1089 1109 1179 1243 1305 1352 1355 1381 1421 1428 1428 1442 1457 1460 1561 2928 2930 2936 2996 2997 3000 3009 3011 3016 3309 3372", "poses_and_their_eV_above_it_on_the_structures_mesh": [["N to 1 Mo", 0.0], ["N to 1 Si", 0.1], ["N to 1 Mo", 0.14]], "structure_Å": "C1 0.00 0.00 4.39; H2 0.37 -1.03 4.48; H3 0.40 0.58 5.23; H4 -1.10 -0.01 4.48; C5 0.44 0.62 3.05; C6 1.96 0.60 2.95; H7 2.30 1.05 2.00; H8 2.39 1.18 3.78; H9 2.35 -0.43 3.01; C10 -0.10 2.05 2.94; H11 0.21 2.52 2.00; H12 0.30 2.65 3.78; H13 -1.20 2.07 3.00; N14 -0.16 -0.23 1.96; H15 0.16 -1.20 2.11; H16 -1.18 -0.26 2.11; Mo(s) -0.09 -0.13 -0.40"}, "run_times": ["a search for a fragment's poses with the learned potential PET-MAD (88 atoms): 551 s on 16 vCPUs (AMD EPYC).", "relaxations with a learned potential, and not DFT (88 atoms): 29 s on one shared H100.", "rev-vdW-DF2 relaxation of a slab, 5 runs (72 to 88 atoms): 31 to 780 s each on 16 vCPUs (AMD EPYC, Intel Xeon).", "rev-vdW-DF2 single point on a slab, with a search for lower electronic states, 4 runs (72 to 88 atoms): 15 to 960 s each on 16 vCPUs (AMD EPYC, Intel Xeon).", "r²SCAN+rVV10 single point on a slab, with a search for lower electronic states, 2 runs (72 to 88 atoms): 108 to 344 s each on 16 vCPUs (AMD EPYC, Intel Xeon).", "optB88-vdW single point on a slab, with a search for lower electronic states, 2 runs (72 to 88 atoms): 43 to 56 s each on 16 vCPUs (AMD EPYC).", "RPBE single point on a slab, with a search for lower electronic states, 2 runs (72 to 88 atoms): 35 to 46 s each on 16 vCPUs (AMD EPYC).", "rev-vdW-DF2 force constants of an adsorbate by finite differences in the DFT code, 3 runs (88 atoms): 530 to 906 s each on 16 vCPUs (AMD EPYC, Intel Xeon)."]}